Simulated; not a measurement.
{"formula": "SrCa2Zn2Ga2", "space_group": "R-3m", "property": "plasma frequency and Fermi velocity", "method": {"name": "r²SCAN", "program": "The DFT code and BoltzTraP2 26.3.1", "known_error": "In our tests on 28 metals, its plasma frequencies missed the measured ones by 13% in the median and were mostly too high, most of all in the magnets Fe and FeSn, at 1.7 and 2.6 times the measured."}, "notes": ["BoltzTraP2 interpolated the bands from 144 irreducible k-points. The sums over the Fermi surface are at 300 K, without spin–orbit coupling. The plasma frequency is Drude's, unscreened. All electrons are taken to have one mean free path λ, which isn't calculated. Correlations that make electrons heavier are left out."], "values": {"plasma_frequency_eV": 2.92, "rms_fermi_velocity_1e5_m_per_s": 4.69, "resistivity_times_mean_free_path_1e-16_ohm_m2": 29.3, "lowest_plasma_frequency_eV": 2.34, "highest_plasma_frequency_eV": 3.17, "resistivity_times_mean_free_path_along_best_axis_1e-16_ohm_m2": 24.8, "resistivity_times_mean_free_path_along_worst_axis_1e-16_ohm_m2": 45.9}, "structure": {"cell": {"a": 4.529, "c": 30.223}, "sites": [["Sr", "3a", 0, 0, 0], ["Ca", "6c", 0, 0, 0.1256], ["Zn", "6c", 0, 0, 0.4068], ["Ga", "6c", 0, 0, 0.257]], "relaxed_in": "r²SCAN", "starting_structure": "a calculated one from the Alexandria database"}, "ground_state": {"method": "r²SCAN", "program": "dft", "energy_above_hull_meV_per_atom": 20, "magnetic_order": "none"}, "notes_on_the_results": {"notes": ["The plasma frequency is 3.17 eV in the ab plane and 2.34 along c, with a root mean square of 2.92. On their own k-mesh, these sums have 0.38 states per eV and atom at the Fermi level.", "The resistivity times λ is 24.8 × 10⁻¹⁶ Ω m² in the ab plane and 45.9 along c, with a harmonic mean of 29.3."]}, "run_times": {"this_property": ["r²SCAN single point with band energies (7 atoms, 338 k-points, bands at 50 k-points): 10 s on 4 vCPUs (AMD EPYC).", "r²SCAN single point with band energies, 2 runs (7 atoms, 338 k-points): 13 s (bands at 144 k-points) and 14 s (bands at 320 k-points) on 16 vCPUs (AMD EPYC).", "BoltzTraP2, band interpolation and Boltzmann transport, 2 runs (7 atoms, 5 bands): 4 s (50 irreducible k-points) and 4 s (144 irreducible k-points) on 4 vCPUs (Intel Xeon).", "Together these used 8.4 vCPU-minutes."]}}